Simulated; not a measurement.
{"title": "Electromigration barriers: the Al adatom on RhAl(111)", "crystal": {"formula": "RhAl", "structure": "CsCl type", "space group": "Pm-3m (221)", "r²SCAN conventional cell's edges in Å, and its angles": [2.978, 2.978, 2.978, 90.0, 90.0, 90.0]}, "face": "An ideal cut, bare and relaxed, with no search for a reconstruction or segregation. It has Al outermost. Of this plane's 2 ideal cuts it's the lowest in r²SCAN, at the exact composition. Those cuts are all between whole layers. A face with only part of its top layer wasn't among them, and can be lower.", "method": "Plane-wave PAW DFT, in a periodic slab of 99 atoms, 8.5 Å thick, with its lowest layers held, about 15 Å of vacuum and a dipole correction, at the perfect crystal's lattice at 0 K, with no spin–orbit coupling or zero-point energy. The learned potential PET-MAD proposed the starting structures, and gives none of the values. Structures and vibrations are r²SCAN's, without spin, with 0.25 eV of Gaussian smearing and k-points about 0.25 Å⁻¹ apart. Energies are single points on an interpolated mesh that is twice as fine, extrapolated from 0.15 eV of smearing to none, each with a search for lower electronic and magnetic states at 0.29 Å⁻¹. PBEsol and RPBE take those structures, scaled to their own volumes of the crystal. The smooth cutoff's middle is 450 eV in r²SCAN and 360 eV in the others.", "lab_check": "This method missed its lab check. The main method differed from 11 measured barriers of a metal's own adatom, on faces of Al, Cu, Ir, Rh and W, by 22% on average (9 too high), and gave no value for 1 more. Our limit for passing is 20%. Vacancies, formation energies and compounds' faces are unchecked.", "our_tests": "In r²SCAN, on pure metals, larger slabs moved 47 defects' easiest barriers on average by 5% of their mean size (0.29 eV at most, and 8 by over 10%), their formation energies by 10% (0.22 eV, and 22), and 39 activation energies by 4% (0.28 eV, and 7). Denser k-points moved barriers and activation energies by under 1% on average, and δD's prefactor by up to twofold. Compounds' faces weren't tested so. A search can miss a lower form or route. ", "about": "As this defect travels it carries 1 Al atom with it. A migration barrier is the highest saddle of the lowest route found on which the defect advances without end, over the lowest form that has the same atoms, which needn't lie on that route. How much it carries depends on its number too, so the activation energy adds its formation energy, with atoms taken from or given to the bulk. That is an effective energy at 300 °C, with the chemical potentials that the bulk's single defects set at the exact composition. δD is its number per area in equilibrium, with its vibrations' entropy, times its diffusion coefficient and an atom's volume, on a terrace with no steps or thermal expansion. Neither δD nor the activation energy is given where it forms for under 0.15 eV in this slab, since a face with so cheap a defect wouldn't stay as it was cut. Rates are from classical harmonic transition-state theory, with the forms in equilibrium with each other, and are poor for barriers under about 0.15 eV. All methods use r²SCAN's vibrations of all the free atoms, in which any mode under 1.0 THz counts as that, but for a saddle's unstable one. Diffusion is that of a walk on the listed hops. A hop with no prefactor of its own takes that of r²SCAN's limiting one, and a form with no vibrations of its own takes the entropy of r²SCAN's lowest. The walk's count of parallel paths can be threefold off. The temperatures stand for a working chip, an accelerated test and the hottest step in making its wiring, at zero pressure. The current's force isn't calculated here. Lengths are in Å, volumes in Å³, charges in e and moments in μB. Bader charges are rough, and are left out where the program found their basins unstable.", "search": {"about": "The potential tried the extra atom's hops, alone and in exchange with a neighbour. The defect could have at most two further misplaced atoms or empty sites, within about 5 Å, and no deeper than 1.6 Å. It sought no saddle over 7 eV. r²SCAN screened the likely hops by single points, and refined the lowest routes by climbing-image elastic bands.", "on the potential": {"forms": 3, "elastic bands": 12}, "in r²SCAN": {"single points": 4, "relaxations": 1, "elastic bands": 1}}, "effective formation energy of its lowest form, eV": {"r²SCAN": -0.01}, "supercell": [[12.6369, 0.0, 0.0], [6.3184, 10.9439, 0.0], [0.0, 0.0, 24.0]], "top layers of the clean face, in r²SCAN": {"Al": {"mean Bader charge": 1.73}, "Rh": {"mean Bader charge": -2.71}}, "forms, with energies over each method's lowest": [{"form": 1, "energy, eV": {"r²SCAN": 0.0, "PBEsol": 0.0, "RPBE": 0.0}, "in r²SCAN": {"parts": [{"part": "Al adatom", "height over the top": 0.7, "straight beneath": "Al, 2.5 down", "neighbours": {"Al": "1 at 2.55, 3 at 2.68", "Rh": "3 at 2.73"}}], "structure": {"elements, in order": "Al27Rh18Al28Rh27", "positions": [[0.0, 0.0, 6.5], [4.2123, 2.432, 8.2197], [2.1061, 1.216, 9.9393], [2.1061, 3.648, 6.5], [6.3184, 6.0799, 8.2197], [4.2123, 4.8639, 9.9393], [4.2123, 7.2959, 6.5], [8.4246, 9.7279, 8.2197], [6.3184, 8.5119, 9.9393], [4.2123, 0.0, 6.5], [8.4246, 2.432, 8.2197], [6.3184, 1.216, 9.9393], [6.3184, 3.648, 6.5], [10.5307, 6.0799, 8.2197], [8.4246, 4.8639, 9.9393], [8.4246, 7.2959, 6.5], [12.6369, 9.7279, 8.2197], [10.5307, 8.5119, 9.9393], [8.4246, 0.0, 6.5], [12.6369, 2.432, 8.2197], [10.5307, 1.216, 9.9393], [10.5307, 3.648, 6.5], [14.743, 6.0799, 8.2197], [12.6369, 4.8639, 9.9393], [12.6369, 7.2959, 6.5], [16.8492, 9.7279, 8.2197], [14.743, 8.5119, 9.9393], [2.1061, 1.216, 7.3598], [0.0, 0.0, 9.0795], [4.2123, 4.8639, 7.3598], [2.1061, 3.648, 9.0795], [6.3184, 8.5119, 7.3598], [4.2123, 7.2959, 9.0795], [6.3184, 1.216, 7.3598], [4.2123, 0.0, 9.0795], [8.4246, 4.8639, 7.3598], [6.3184, 3.648, 9.0795], [10.5307, 8.5119, 7.3598], [8.4246, 7.2959, 9.0795], [10.5307, 1.216, 7.3598], [8.4246, 0.0, 9.0795], [12.6369, 4.8639, 7.3598], [10.5307, 3.648, 9.0795], [14.743, 8.5119, 7.3598], [12.6369, 7.2959, 9.0795], [-0.0096, -0.0055, 11.6516], [4.2123, 2.432, 13.1563], [1.9586, 1.1308, 15.0538], [2.1012, 3.6508, 11.6793], [6.3186, 6.0736, 13.5138], [4.2124, 5.0344, 15.0539], [4.2123, 7.307, 11.6516], [8.4302, 9.7309, 13.5139], [6.3209, 8.5103, 15.0074], [4.2123, -0.0057, 11.6793], [8.4191, 2.4354, 13.5139], [6.4659, 1.1308, 15.0537], [6.3233, 3.6508, 11.6793], [10.5307, 6.0799, 13.5106], [8.4346, 4.87, 15.0142], [8.4215, 7.2977, 11.6707], [12.6313, 9.7309, 13.5138], [10.5308, 8.5002, 15.0141], [8.4342, -0.0055, 11.6516], [12.6423, 2.4353, 13.5139], [10.5308, 1.2187, 15.0074], [10.5307, 3.6444, 11.6707], [14.7429, 6.0735, 13.5138], [12.6266, 4.8699, 15.0142], [12.64, 7.2977, 11.6707], [16.8492, 9.7279, 13.4656], [14.7405, 8.5106, 15.0074], [4.2123, 2.4321, 15.7031], [4.2123, 2.432, 10.7322], [2.093, 1.2084, 12.4708], [-0.0232, -0.0134, 14.1503], [6.3182, 6.0759, 10.8019], [4.2123, 4.8791, 12.4708], [2.2062, 3.5902, 14.2526], [8.428, 9.7301, 10.8019], [6.3189, 8.5116, 12.4568], [4.2123, 7.3228, 14.1504], [8.421, 2.4338, 10.8019], [6.3315, 1.2084, 12.4708], [4.2123, 0.1155, 14.2526], [10.5307, 6.0799, 10.8277], [8.398, 4.8486, 12.488], [6.2183, 3.5902, 14.2527], [12.6335, 9.73, 10.8019], [10.5307, 8.5426, 12.488], [8.4283, 7.2938, 14.1649], [12.6405, 2.4338, 10.8019], [10.5307, 1.2166, 12.4568], [8.4479, -0.0134, 14.1503], [14.7432, 6.0759, 10.8019], [12.6634, 4.8486, 12.488], [10.5307, 3.6523, 14.1649], [16.8492, 9.7279, 10.7835], [14.7426, 8.5116, 12.4568], [12.6332, 7.2937, 14.1649]]}}}], "hops, with energies likewise": [{"hop": 1, "from form": 1, "to form": 1, "moves": ["Al goes 2.44 Å, from off the sites to Al's site", "Al goes 2.44 Å, from Al's site to off the sites"], "saddle, eV": {"r²SCAN": 1.03, "PBEsol": 0.93, "RPBE": 0.86}, "r²SCAN Vineyard prefactor from form 1, THz": 12.0}], "directions": {"in any direction": {"the hops in one period of r²SCAN's route, each in some orientation and sense": [1], "limiting hop": {"r²SCAN": 1, "PBEsol": 1, "RPBE": 1}, "migration barrier, eV": {"r²SCAN": 1.03, "PBEsol": 0.93, "RPBE": 0.86, "spread": "0.17 eV, or 18% of their mean size"}, "rates": {"r²SCAN unstable mode, i THz": 2.9, "r²SCAN Vineyard prefactor from form 1, in the fixed cell, THz": 12.0, "log10 of the passages over one such saddle each way, per second, over the number of defects in the lowest form": {"100 °C": {"r²SCAN": -0.9, "PBEsol": 0.5, "RPBE": 1.5, "spread": 2.4}, "300 °C": {"r²SCAN": 4.0, "PBEsol": 4.9, "RPBE": 5.5, "spread": 1.5}, "400 °C": {"r²SCAN": 5.4, "PBEsol": 6.1, "RPBE": 6.7, "spread": 1.3}}}, "log10 of the defect's own diffusion coefficient at 300 °C, in cm²/s": {"r²SCAN": -10.6, "PBEsol": -9.7, "RPBE": -9.0}, "limiting saddle, in r²SCAN": {"moving atoms": [{"element": "Al", "off the straight line": 0.2, "neighbours": {"Rh": "1 at 2.45, 1 at 2.57", "Al": "1 at 2.58, 1 at 2.79, 1 at 2.99"}, "Bader charge": 1.09}, {"element": "Al", "off the straight line": 0.2, "neighbours": {"Rh": "1 at 2.45, 1 at 2.57", "Al": "1 at 2.58, 1 at 2.79, 1 at 2.99"}, "Bader charge": 1.09}], "structure": {"elements, in order": "Al27Rh18Al28Rh27", "positions": [[0.0, 0.0, 6.5], [4.2123, 2.432, 8.2197], [2.1061, 1.216, 9.9393], [2.1061, 3.648, 6.5], [6.3184, 6.0799, 8.2197], [4.2123, 4.8639, 9.9393], [4.2123, 7.2959, 6.5], [8.4246, 9.7279, 8.2197], [6.3184, 8.5119, 9.9393], [4.2123, 0.0, 6.5], [8.4246, 2.432, 8.2197], [6.3184, 1.216, 9.9393], [6.3184, 3.648, 6.5], [10.5307, 6.0799, 8.2197], [8.4246, 4.8639, 9.9393], [8.4246, 7.2959, 6.5], [12.6369, 9.7279, 8.2197], [10.5307, 8.5119, 9.9393], [8.4246, 0.0, 6.5], [12.6369, 2.432, 8.2197], [10.5307, 1.216, 9.9393], [10.5307, 3.648, 6.5], [14.743, 6.0799, 8.2197], [12.6369, 4.8639, 9.9393], [12.6369, 7.2959, 6.5], [16.8492, 9.7279, 8.2197], [14.743, 8.5119, 9.9393], [2.1061, 1.216, 7.3598], [0.0, 0.0, 9.0795], [4.2123, 4.8639, 7.3598], [2.1061, 3.648, 9.0795], [6.3184, 8.5119, 7.3598], [4.2123, 7.2959, 9.0795], [6.3184, 1.216, 7.3598], [4.2123, 0.0, 9.0795], [8.4246, 4.8639, 7.3598], [6.3184, 3.648, 9.0795], [10.5307, 8.5119, 7.3598], [8.4246, 7.2959, 9.0795], [10.5307, 1.216, 7.3598], [8.4246, 0.0, 9.0795], [12.6369, 4.8639, 7.3598], [10.5307, 3.648, 9.0795], [14.743, 8.5119, 7.3598], [12.6369, 7.2959, 9.0795], [-0.0147, 0.0085, 11.6563], [4.2015, 2.3955, 13.2375], [2.1034, 1.1678, 15.0224], [2.1032, 3.6536, 11.6659], [6.3446, 6.1075, 13.2375], [5.4578, 5.7564, 15.631], [4.2059, 7.2956, 11.6659], [8.429, 9.7253, 13.5121], [6.3588, 8.5384, 15.0224], [4.2126, -0.0108, 11.6621], [8.3972, 2.4478, 13.5448], [6.3034, 1.1762, 15.0231], [6.3099, 3.6529, 11.6833], [10.5371, 6.0825, 13.5104], [8.4514, 4.8969, 15.023], [8.4341, 7.3011, 11.6621], [12.6378, 9.7211, 13.5104], [10.5397, 8.5067, 15.0141], [8.4347, -0.0029, 11.6659], [12.6266, 2.4229, 13.5018], [10.5293, 1.2168, 15.0147], [10.5383, 3.6406, 11.6659], [14.7947, 6.0501, 13.5646], [12.6048, 4.8615, 15.0051], [12.6482, 7.2893, 11.6744], [16.8519, 9.7413, 13.5018], [14.729, 8.5409, 15.0051], [4.0622, 3.339, 15.631], [4.2141, 2.4321, 10.7547], [2.0934, 1.2038, 12.453], [0.0008, -0.0005, 14.1618], [6.3193, 6.0783, 10.7547], [4.2023, 4.8697, 12.4982], [2.0879, 3.5922, 14.1949], [8.4257, 9.7272, 10.7991], [6.3227, 8.529, 12.453], [4.2515, 7.3396, 14.1949], [8.4203, 2.4345, 10.8064], [6.3312, 1.2378, 12.4785], [4.2156, 0.0174, 14.1761], [10.5312, 6.0754, 10.815], [8.4121, 4.842, 12.4785], [6.2317, 3.698, 14.2944], [12.641, 9.7297, 10.815], [10.5324, 8.5109, 12.4777], [8.4111, 7.2843, 14.1761], [12.637, 2.4331, 10.794], [10.5254, 1.2191, 12.4662], [8.4152, 0.0115, 14.1659], [14.7443, 6.0792, 10.8032], [12.6503, 4.8533, 12.4738], [10.5161, 3.6503, 14.1659], [16.8483, 9.7272, 10.794], [14.759, 8.5056, 12.4738], [12.6564, 7.2847, 14.1701]]}}}}, "for reference, copper's adatom on (111), calculated alike": {"migration barrier, eV": {"r²SCAN": 0.05, "PBEsol": 0.05, "RPBE": 0.05}, "activation energy, with its formation, eV": {"r²SCAN": 0.94, "PBEsol": 0.99, "RPBE": 0.75}}, "doubts": ["Some of these results are doubtful; see the notes after them."], "notes_on_the_results": {"doubts": ["In r²SCAN the Al adatom on (111) forms for under 0.15 eV, so in equilibrium this face wouldn't stay as it was cut."]}, "run_times": ["r²SCAN relaxation of the crystal, and its stresses in each functional, in the DFT code (2 atoms): 15 s on 16 vCPUs (AMD EPYC).", "r²SCAN relaxation of the clean face in the DFT code (11 atoms): 6 s on 16 vCPUs (AMD EPYC).", "r²SCAN relaxation, 2 runs (99 to 100 atoms): 18 to 37 s each on 16 vCPUs (AMD EPYC, AMD EPYC 9R45).", "r²SCAN single point, with a search for lower electronic states, in the DFT code, 3 runs (99 to 100 atoms): 300 to 455 s each on 16 vCPUs (AMD EPYC, Intel Xeon 6975P-C).", "PBEsol single point, with a search for lower electronic states, in the DFT code, 3 runs (99 to 100 atoms): 116 to 183 s each on 16 vCPUs (AMD EPYC, AMD EPYC 9R45, Intel Xeon 6975P-C).", "RPBE single point, with a search for lower electronic states, in the DFT code, 3 runs (99 to 100 atoms): 124 to 218 s each on 16 vCPUs (AMD EPYC, AMD EPYC 9R45, Intel Xeon 6975P-C).", "r²SCAN vibrations in the DFT code (99 atoms): 776 s on 16 vCPUs (Intel Xeon).", "search for forms and paths on a learned potential (100 atoms): 181 s on 16 vCPUs (AMD EPYC).", "r²SCAN single points on proposed structures in the DFT code (100 atoms): 144 s on 16 vCPUs (Intel Xeon).", "r²SCAN climbing-image elastic band in the DFT code (100 atoms): 472 s on 16 vCPUs (Intel Xeon 6975P-C).", "r²SCAN vibrations, for some of the atoms, in the DFT code, 5 runs (100 atoms): 1,491 to 3,197 s each on 16 vCPUs (AMD EPYC, AMD EPYC 9R45, Intel Xeon, Intel Xeon 6975P-C)."]}